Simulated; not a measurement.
{"formula": "CdIn2S4", "space_group": "Fd-3m", "property": "an insulator's gap by self-consistent GW, with excitons in the screening", "method": {"name": "QSGW with the vertex, starting from the crystal as relaxed in r²SCAN", "program": "VASP 6.6.1; our DFT code", "as_run": ["QSGW with the vertex, by VASP on top of our DFT code's G₀W₀, on the structure that r²SCAN relaxed in our DFT code, without spin–orbit coupling or phonons. Starting from HSE06, the levels and orbitals are iterated in both G and the screening, first plainly and then with the attraction between electrons and holes in the screening."], "by_quantity": ["band gap, least direct gap: QSGW with the vertex"], "in_general": "Quasiparticle self-consistent GW, with a vertex that adds the attraction between electrons and holes to its screening, and so removes most of plain QSGW's excess. A like method missed measured gaps by 0.3 eV on average over 101 crystals (Großmann and colleagues, 2025). Spin–orbit coupling and phonons, which both narrow gaps, are left out. Our DFT code calculates the first step and VASP the further cycles. Our own scripts extrapolate the first step in plane waves and k-points, add the cycles' change, corrected for their coarse mesh, and interpolate onto denser bands.", "caveats": ["The vertex's step is from 4 k-points, with 62 filled bands and 40 empty ones. The numerical error is about ±0.20 eV, its largest part from the vertex's bands and cycles.", "It is calculated as a normal spinel, with all the Cd on the tetrahedral sites. Real samples can be partly inverted."]}, "notes": ["QSGW with the vertex, by VASP on top of our DFT code's G₀W₀, on the structure that r²SCAN relaxed in our DFT code, without spin–orbit coupling or phonons. Starting from HSE06, the levels and orbitals are iterated in both G and the screening, first plainly and then with the attraction between electrons and holes in the screening.", "The attraction between electrons and holes makes the electrons screen more strongly, and that is what narrows the gap.", "Spin–orbit coupling on In can narrow the gap by tenths of an eV or more where its p or d states form a band edge, above all a degenerate one."], "values": {"band_gap_by_QSGW_with_the_vertex_in_eV": 2.54, "least_direct_gap_by_QSGW_with_the_vertex_in_eV": 2.68}, "structure": {"origin_choice": 2, "cell": {"a": 10.918}, "sites": [["Cd", "8a", 0.125, 0.125, 0.125], ["In", "16d", 0.5, 0.5, 0.5], ["S", "32e", 0.2595, 0.2595, 0.2595]], "relaxed_in": "r²SCAN", "starting_structure": "a measured one from the Crystallography Open Database"}, "notes_on_the_results": {"notes": ["Band gap by QSGW with the vertex: 2.54 eV, indirect, from a point near k = (0.6, 0.6, 0) to Γ. The least direct gap is 2.68 eV, at Γ. Here k is in the reciprocal axes of the conventional cell.", "Between the two edge states HSE06 gives a gap of 2.22 eV, one step of GW from it gives 2.61, QSGW gives 2.77 and QSGW with the vertex gives 2.54."], "on_the_method": {"uncertainty_of_the_calculation": {"band gap": "0.2 eV"}}}, "run_times": {"this_calculation": ["Our DFT code, G₀W₀@HSE06 quasiparticle energies with their ground state, 2 runs (14 atoms, 809 bands, 100 eV screening cutoff): 30 min (2×2×2 k-mesh) and 78 min (16 k-points) on 4 vCPUs (Intel Xeon).", "Our DFT code, G₀W₀@r²SCAN quasiparticle energies with their ground state, 3 runs (14 atoms, 1 k-point): from 14 s (809 bands, 100 eV screening cutoff) to 5.1 min (1,652 bands, 165 eV screening cutoff) on 4 vCPUs (AMD EPYC), summing to 6.3 min.", "Our DFT code, G₀W₀@r²SCAN quasiparticle energies with their ground state (14 atoms, 1 k-point, 3,184 bands, 260 eV screening cutoff): 2.4 min on 16 vCPUs (AMD EPYC).", "Our DFT code, r²SCAN single point with band energies (14 atoms, 3×3×3 k-mesh, bands at 1 k-point): 5 s on 4 vCPUs (Intel Xeon)."]}}